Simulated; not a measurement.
{"material": "amorphous SiO₂/largely crystalline HfO₂ with an oxide layer of 50% In and 50% Ti", "family": "dipole layers between amorphous silica and largely crystalline hafnia", "design": {"dopant": "In", "codopant": "Ti", "share": 50}, "added_cations_1e14_per_cm2": {"In": 3.63, "Ti": 3.63}, "method": "Learned potentials made this structure. NEP89 quenched the two films, and PET-MAD relaxed them, and then, with every mass set to 25 u, melted the middle of the stack at 5000 K, held it at 3200 K for 4.5 ps, cooled it to 1400 K in 9 ps and then to 100 K, and relaxed it. r²SCAN at 500 eV (PAW, Γ point, dipole correction) then relaxed it for up to 12 steps, towards 0.12 eV/Å. Atoms tagged 0 stayed where the potentials put them, and those tagged 2 moved as one body. The undoped stacks' and crystalline oxides' values were calculated beforehand in the DFT code, with the same PAW files. A threshold shift is the vacuum step of a blank, which is the same stack with a layer of HfO₂, less this stack's.", "check_against_measurements": "This method missed its check: for six elements, differences between mean shifts were 0.32 V off, where 0.25 was allowed and predicting no change gives 0.44. That supports a large change's direction, and not its size. The other quantities are unchecked. No measured shift was compared for In. Measured with Ti alone, in other stacks: about +0.25 V for 1 nm of its oxide (Maeng et al., Applied Physics Letters 96, 082905, 2010).", "limits": "There is no silicon channel, gate metal or fixed charge, and the layer was put at the interface by hand. The potentials have no explicit long-range electrostatics. PET-MAD's energies favour large dipoles more than r²SCAN's do, so it probably exaggerates differences between layers. The slab's free faces can set its gap. The melt's height is fixed by an assumed volume for each oxide, which the added thickness mostly repeats.", "note": "This is one small glass. Its step scatters from glass to glass by 0.6 to 1.2 V, depending on the layer, so only the mean of many is a prediction. A state's shares are as the DFT code divides it among the atoms, and another division would give other shares.", "zero_of_the_shifts": "The blank only adds HfO₂ to HfO₂, which should shift nothing, yet its vacuum step lies 0.26 ± 0.05 V from that of the stack with no layer, for an unknown cause. So the zero of these shifts is unsure by about that much, and those from the blank were mostly more negative than the measured ones. This layer's mean shift is negative from the blank and positive from the stack with no layer, so the calculation doesn't show which way it moves a threshold.", "threshold_shift_of_all_cells_V": {"mean": -0.048, "standard_error": 0.059, "cells": 126, "mean_from_the_stack_with_no_layer": 0.223}, "r2SCAN": {"vacuum_step_hafnia_less_silica_eV": -1.853, "slab_gap_eV": 3.252, "highest_filled_state_shares": {"O": 0.95, "Si": 0.03, "Hf": 0.01, "In": 0.01, "Ti": 0.0}, "lowest_empty_state_shares": {"O": 0.24, "Si": 0.0, "Hf": 0.04, "In": 0.09, "Ti": 0.62}, "threshold_shift_V": 0.75, "largest_force_left_eV_per_angstrom": 0.047, "dopants": {"In": {"effective_coordination_number": 4.76, "oxygen_bond_angstrom": 2.108, "share_of_its_oxygens_on_Si": 0.35, "share_of_its_oxygens_on_Hf": 0.65}, "Ti": {"effective_coordination_number": 4.61, "oxygen_bond_angstrom": 1.877, "share_of_its_oxygens_on_Si": 0.16, "share_of_its_oxygens_on_Hf": 0.79}}, "Si_O_Si_bridges": 44, "oxygens_on_one_Si": 8, "O_O_bonds": 0}, "structure_from_the_learned_potentials": {"cell_angstrom": [10.5, 10.5, 29.0], "elements": "O Si O Si O O Si Si O Si O Si O O O O Si O O O O Si Si O O O Si O O O O O Si O O O O Si O O O O Si O O Si Si Si O O O Si O O Si O O O O O O Si Si O O O O O Si Si Si Si O O O O O Hf O Hf O Hf O O O O Hf O O O Hf O O O Hf Hf O O O O O Hf O O O Hf O O O O O Hf Hf Hf Hf Hf Hf O O Hf O O O O Hf Hf O Hf O O Hf O Hf O O O O Hf Hf Hf O O O O In O O Ti Ti O O O O O In O Ti O In Ti O In O O O O", "tags": "1100011110000011101010000110011010101000100101000000110010011111111111001212111211112212122112111112212212221221121221222122121222221111221212111111111111111111111111", "positions_angstrom": [[0.681, 10.301, 14.839], [6.474, 2.695, 11.297], [5.775, 4.204, 5.659], [0.482, 7.724, 6.303], [7.397, 4.171, 7.669], [2.796, 3.699, 10.073], [6.343, 10.224, 11.689], [4.226, 8.381, 11.849], [7.511, 3.556, 12.19], [7.151, 4.893, 6.222], [1.87, 5.605, 8.538], [2.647, 4.184, 8.548], [4.549, 8.046, 6.56], [10.038, 4.964, 7.534], [6.921, 2.592, 9.747], [6.637, 5.447, 10.849], [6.269, 6.745, 9.987], [0.224, 9.252, 5.758], [7.634, 7.603, 9.732], [6.677, 8.81, 7.673], [2.843, 8.318, 11.04], [1.114, 0.074, 6.211], [10.056, 5.0, 5.903], [2.691, 8.866, 8.464], [0.391, 0.531, 7.579], [0.291, 4.172, 12.189], [3.482, 3.829, 11.543], [0.072, 7.45, 7.878], [1.223, 1.496, 5.43], [10.215, 5.746, 10.037], [0.576, 2.212, 14.151], [8.544, 4.627, 5.398], [2.154, 9.226, 9.913], [0.797, 4.043, 5.422], [2.581, 2.898, 12.595], [3.434, 2.932, 5.714], [6.885, 10.011, 10.165], [5.918, 7.465, 7.192], [4.088, 4.281, 7.813], [10.306, 6.548, 5.42], [3.459, 5.3, 12.146], [8.363, 1.619, 7.764], [0.286, 5.98, 8.559], [6.574, 1.265, 12.012], [2.669, 10.062, 6.264], [7.386, 5.166, 12.29], [9.507, 0.617, 8.386], [7.537, 9.067, 9.019], [5.611, 6.534, 8.484], [2.092, 7.518, 6.251], [8.942, 9.605, 8.491], [4.738, 3.371, 6.617], [4.954, 3.193, 11.438], [9.965, 1.14, 9.874], [7.131, 2.637, 8.154], [1.788, 3.089, 7.676], [8.828, 5.876, 12.264], [5.706, 2.26, 7.387], [6.842, 6.506, 6.255], [0.94, 6.852, 15.086], [5.3, 7.554, 10.992], [0.616, 0.292, 10.623], [1.243, 3.47, 13.281], [3.906, 7.922, 13.393], [0.754, 6.808, 12.252], [0.534, 9.194, 10.206], [4.759, 9.906, 11.81], [2.201, 0.371, 10.171], [0.048, 0.704, 13.683], [10.31, 5.69, 11.658], [1.808, 2.898, 6.038], [3.081, 8.616, 6.898], [4.065, 10.499, 18.041], [2.1, 9.072, 23.598], [3.096, 2.451, 16.854], [5.6, 9.07, 23.593], [2.132, 7.983, 19.37], [0.378, 4.289, 19.076], [9.041, 0.264, 19.776], [3.851, 2.673, 23.16], [1.772, 2.807, 19.442], [3.41, 1.682, 18.997], [8.643, 4.133, 15.679], [0.2, 8.884, 17.665], [3.853, 4.142, 21.769], [7.352, 4.141, 21.778], [3.784, 6.629, 19.427], [2.109, 6.629, 23.542], [0.548, 0.513, 12.201], [0.35, 4.145, 21.781], [7.35, 2.668, 23.164], [8.962, 0.783, 13.73], [7.04, 8.583, 18.042], [9.1, 6.628, 23.549], [8.719, 9.736, 17.929], [0.342, 1.256, 19.48], [7.042, 5.869, 17.829], [9.563, 1.29, 17.007], [7.213, 0.676, 17.844], [2.104, 3.821, 23.589], [7.354, 1.416, 21.578], [7.085, 5.87, 15.618], [3.858, 6.67, 21.583], [0.342, 1.419, 21.583], [8.984, 8.188, 19.465], [5.603, 5.26, 22.066], [0.348, 9.391, 21.784], [7.353, 6.669, 21.587], [5.698, 5.441, 19.934], [3.849, 9.39, 21.777], [9.098, 3.82, 23.597], [10.383, 5.327, 15.94], [2.396, 9.297, 17.804], [3.852, 7.922, 23.17], [7.955, 2.394, 16.485], [0.35, 7.924, 23.177], [9.1, 5.26, 22.073], [1.538, 0.69, 17.822], [5.601, 1.376, 23.53], [7.35, 7.921, 23.174], [3.849, 1.416, 21.578], [5.774, 0.148, 19.961], [7.352, 9.388, 21.779], [5.602, 6.626, 23.543], [0.235, 7.238, 19.469], [0.349, 2.672, 23.168], [2.134, 0.231, 20.016], [5.601, 0.004, 22.06], [0.352, 6.671, 21.592], [9.098, 9.072, 23.602], [2.099, 0.008, 22.066], [5.598, 3.818, 23.59], [7.325, 6.965, 19.475], [1.902, 5.518, 19.933], [4.019, 5.102, 18.093], [9.296, 5.596, 19.931], [2.098, 1.38, 23.534], [9.098, 0.008, 22.067], [7.089, 1.712, 19.514], [2.103, 5.261, 22.067], [2.806, 8.856, 15.929], [9.096, 1.378, 23.54], [3.587, 6.053, 15.27], [5.514, 7.955, 19.936], [3.66, 4.244, 16.165], [1.489, 4.448, 14.565], [4.168, 7.982, 17.892], [5.459, 9.284, 18.654], [5.836, 4.417, 18.282], [7.028, 9.453, 12.959], [5.92, 7.566, 15.614], [8.509, 9.472, 15.809], [0.23, 6.065, 17.841], [5.213, 2.69, 19.19], [1.073, 1.884, 16.256], [5.81, 4.234, 16.326], [7.6, 10.378, 14.466], [9.616, 2.828, 19.524], [2.293, 6.353, 13.47], [4.174, 7.75, 15.325], [6.826, 1.284, 15.249], [10.373, 8.48, 15.522], [0.552, 3.745, 17.103], [7.412, 3.267, 18.22], [8.897, 6.729, 15.738], [6.707, 5.589, 13.683]]}, "structure_after_r2SCAN": {"cell_angstrom": [10.5, 10.5, 29.0], "elements": "O Si O Si O O Si Si O Si O Si O O O O Si O O O O Si Si O O O Si O O O O O Si O O O O Si O O O O Si O O Si Si Si O O O Si O O Si O O O O O O Si Si O O O O O Si Si Si Si O O O O O Hf O Hf O Hf O O O O Hf O O O Hf O O O Hf Hf O O O O O Hf O O O Hf O O O O O Hf Hf Hf Hf Hf Hf O O Hf O O O O Hf Hf O Hf O O Hf O Hf O O O O Hf Hf Hf O O O O In O O Ti Ti O O O O O In O Ti O In Ti O In O O O O", "tags": "1100011110000011101010000110011010101000100101000000110010011111111111001212111211112212122112111112212212221221121221222122121222221111221212111111111111111111111111", "positions_angstrom": [[0.772, 10.499, 14.664], [6.501, 2.754, 11.296], [5.775, 4.204, 5.659], [0.482, 7.724, 6.303], [7.397, 4.171, 7.669], [2.82, 3.707, 10.073], [6.335, 10.293, 11.62], [4.252, 8.497, 11.791], [7.54, 3.62, 12.183], [7.151, 4.893, 6.222], [1.87, 5.605, 8.538], [2.647, 4.184, 8.548], [4.549, 8.046, 6.56], [10.038, 4.964, 7.534], [6.929, 2.622, 9.748], [6.618, 5.479, 10.826], [6.26, 6.779, 9.974], [0.224, 9.252, 5.758], [7.638, 7.619, 9.741], [6.677, 8.81, 7.673], [2.842, 8.415, 11.035], [1.114, 0.074, 6.211], [10.056, 5.0, 5.903], [2.691, 8.866, 8.464], [0.391, 0.531, 7.579], [0.306, 4.264, 12.058], [3.521, 3.915, 11.525], [0.072, 7.45, 7.878], [1.223, 1.496, 5.43], [10.161, 5.811, 10.009], [0.48, 2.42, 14.044], [8.544, 4.627, 5.398], [2.173, 9.31, 9.886], [0.797, 4.043, 5.422], [2.622, 3.046, 12.621], [3.434, 2.932, 5.714], [6.894, 10.068, 10.114], [5.918, 7.465, 7.192], [4.088, 4.281, 7.813], [10.306, 6.548, 5.42], [3.496, 5.416, 12.054], [8.363, 1.619, 7.764], [0.286, 5.98, 8.559], [6.614, 1.315, 12.007], [2.669, 10.062, 6.264], [7.389, 5.23, 12.251], [9.507, 0.617, 8.386], [7.537, 9.067, 9.019], [5.611, 6.534, 8.484], [2.092, 7.518, 6.251], [8.942, 9.605, 8.491], [4.738, 3.371, 6.617], [4.984, 3.253, 11.468], [9.991, 1.23, 9.831], [7.131, 2.637, 8.154], [1.788, 3.089, 7.676], [8.824, 5.952, 12.245], [5.706, 2.26, 7.387], [6.842, 6.506, 6.255], [1.089, 7.117, 14.987], [5.308, 7.649, 10.937], [0.732, 0.48, 10.533], [1.24, 3.633, 13.19], [3.975, 8.051, 13.329], [0.746, 6.9, 12.201], [0.572, 9.354, 10.266], [4.743, 10.031, 11.689], [2.283, 0.466, 9.983], [0.164, 0.878, 13.486], [10.297, 5.786, 11.615], [1.808, 2.898, 6.038], [3.081, 8.616, 6.898], [4.13, 10.751, 17.876], [2.204, 9.398, 23.389], [3.195, 2.68, 16.702], [5.705, 9.396, 23.385], [2.243, 8.281, 19.119], [0.462, 4.587, 18.915], [9.121, 0.58, 19.55], [3.955, 2.999, 22.951], [1.87, 3.103, 19.237], [3.509, 1.975, 18.792], [8.747, 4.427, 15.534], [0.28, 9.158, 17.437], [3.958, 4.468, 21.56], [7.457, 4.467, 21.57], [3.862, 6.903, 19.189], [2.213, 6.955, 23.334], [0.867, 0.883, 12.071], [0.454, 4.471, 21.573], [7.454, 2.994, 22.956], [9.103, 0.685, 13.274], [7.12, 8.906, 17.852], [9.204, 6.954, 23.341], [8.806, 10.049, 17.687], [0.449, 1.56, 19.286], [7.15, 6.16, 17.64], [9.628, 1.604, 16.786], [7.311, 1.012, 17.604], [2.208, 4.147, 23.381], [7.459, 1.742, 21.37], [7.208, 6.117, 15.469], [3.963, 6.996, 21.375], [0.447, 1.745, 21.375], [9.078, 8.502, 19.244], [5.707, 5.586, 21.858], [0.452, 9.717, 21.576], [7.458, 6.995, 21.379], [5.817, 5.743, 19.741], [3.953, 9.716, 21.569], [9.203, 4.146, 23.389], [10.496, 5.59, 15.78], [2.469, 9.575, 17.529], [3.956, 8.248, 22.962], [7.995, 2.699, 16.287], [0.454, 8.25, 22.969], [9.205, 5.586, 21.865], [1.604, 0.951, 17.624], [5.706, 1.702, 23.321], [7.455, 8.247, 22.965], [3.954, 1.742, 21.37], [5.904, 0.437, 19.745], [7.457, 9.714, 21.571], [5.706, 6.952, 23.335], [0.333, 7.559, 19.247], [0.453, 2.998, 22.959], [2.232, 0.557, 19.826], [5.706, 0.33, 21.852], [0.457, 6.997, 21.384], [9.203, 9.398, 23.393], [2.203, 0.334, 21.858], [5.702, 4.144, 23.382], [7.432, 7.28, 19.261], [2.013, 5.828, 19.724], [4.149, 5.342, 17.913], [9.387, 5.921, 19.741], [2.203, 1.706, 23.326], [9.203, 0.334, 21.859], [7.262, 2.0, 19.306], [2.208, 5.587, 21.859], [2.952, 9.191, 15.686], [9.201, 1.704, 23.332], [3.658, 6.237, 15.178], [5.568, 8.239, 19.713], [3.854, 4.425, 16.002], [1.48, 4.65, 14.437], [4.257, 8.193, 17.596], [5.53, 9.575, 18.473], [5.965, 4.671, 18.15], [6.973, 9.49, 12.888], [6.031, 7.783, 15.463], [8.571, 9.754, 15.607], [0.297, 6.351, 17.664], [5.333, 2.959, 18.981], [1.13, 2.183, 16.094], [5.984, 4.395, 16.184], [7.688, 10.592, 14.206], [9.708, 3.124, 19.372], [2.372, 6.551, 13.355], [4.268, 7.932, 15.308], [7.034, 1.58, 14.946], [10.411, 8.708, 15.292], [0.638, 4.018, 16.965], [7.556, 3.584, 18.084], [9.005, 6.999, 15.487], [6.671, 5.698, 13.603]]}, "run_times": ["melt and quench of 2 cells with the learned potential PET-MAD, 64 runs (166 atoms): 2,006 to 6,057 s each on 4 vCPUs (AMD EPYC, Intel Xeon).", "r²SCAN relaxation, 127 runs (166 atoms): 87 to 971 s each on 16 vCPUs (AMD EPYC, Intel Xeon).", "HSE06 single point, 4 runs (166 atoms): 554 to 1,938 s each on 16 vCPUs (AMD EPYC, Intel Xeon)."]}